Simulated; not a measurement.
{"title": "Selective deposition: the packing of a layer of FC₆H₄NH₂ [4-fluoroaniline] on bare Ru(0001)", "series": [{"series": "Selective deposition: a layer of FC₆H₄NH₂ [4-fluoroaniline] on each surface", "what_changes": "the surface"}, {"series": "Selective deposition: a layer of each inhibitor on bare Ru(0001)", "what_changes": "the inhibitor"}], "layer": "a layer of C₆H₅NF from FC₆H₄NH₂, held by C–Ru and N–Ru bonds", "equation": "FC₆H₄NH₂ → C₆H₅NF* + ½ H₂", "notation": "A star marks what is bound to the surface.", "method": {"slab": "The slab was cut from the bulk crystal, with 4 atomic layers. The lowest 2 are held at the bulk's places. Its pattern was then repeated in a wider cell. For this record DFT relaxed all but the 50 held atoms of the slab's 100 (Ru₁₀₀), in a periodic cell of 13.49 by 13.49 Å at 120° (1.57 nm²) that is 25 Å high.", "dft": "Plane-wave PAW DFT, with a cutoff of 570 eV (around which the plane waves fade out), a 2×2 mesh of k-points shifted from Γ by 0.5 and 0.5 of a step, Gaussian smearing of 0.2 eV and a dipole correction. Each gas is one molecule in a box, at the same cutoff. Structures were converged on r²SCAN+rVV10's own forces, nearly always to 0.04 eV/Å, and to 0.1 unless a doubt says otherwise, by our optimiser, in which a learned potential only chooses the next point. Each energy is then a single point with a search for lower electronic states, magnetic ones included. The values in optB88-vdW, rev-vdW-DF2 and RPBE are such single points on r²SCAN+rVV10's structures, and not those methods' own minima or saddles. RPBE has no dispersion term, so can put a state that dispersion binds, as it does a large adsorbed molecule, far too high.", "form": "Its form is the product of a first reaction on the clean face: scission of its N–H bond. Our rule on r²SCAN+rVV10's rates picked it as the likeliest to last, of the forms that were calculated. The hydrogen that it leaves on the face is taken to go as H₂, with no barrier calculated. The fragment may well go on to lose more, which this layer leaves out.", "search": "Molecules were added one at a time, from 501 starts in all, which the potential PET-MAD (PET-MAD-S 1.6, learned from r²SCAN without spin), with D3(BJ) added, relaxed and ranked. The molecules could change their sites, and evenly spaced starts were tried too. The best were also annealed from 450 K with a second learned potential. At each listed coverage DFT took a few steps from the best few of each search, and relaxed the lowest. A lower packing may exist.", "lower_forms": "In r²SCAN+rVV10, the search for a precursor's reactions on this layer found the cell with 3 molecules 0.14 eV lower and the layer with a hole 0.14 eV lower. DFT relaxed each such form, in which molecules or protons have moved. The energies below are the lowest forms', but the structures, their other properties and the run times are the first search's. RPBE wasn't run on all those forms, so some energies lack it."}, "known_errors": ["This method's transition states missed our check against measurements: r²SCAN+rVV10 put 18 of 19, mostly of small molecules on silicon and metals, lower against the gas than experiments do, and was off by 0.38 eV on average (76% of their mean size, or 3.7 decades in a rate at 250 °C), and rev-vdW-DF2 by 0.30 eV (59%). A second check judged r²SCAN+rVV10's mean errors by pass marks that we fixed beforehand. Its measurements are mostly of small molecules, and its desorptions mostly of weakly bound ones, near 200 K. The 55 free-energy barriers to desorption from metals were 22% off, mostly too high, which passes, but is no better than guessing one value for all (rev-vdW-DF2 was 30% off, mostly too low, and misses). Without Au and Ag r²SCAN+rVV10's error is 32%, which would miss. The 31 on bare oxides and graphite were 18% off, which passes (rev-vdW-DF2 was 29% off, and misses). The 20 prefactors of desorption were 1.5 decades off, mostly too high, which only just passes, but is no better than guessing one value for all. The 16 free-energy barriers to a first reaction on metals were 26% off, mostly too low, which misses (rev-vdW-DF2 was 26% off, mostly too low, and misses). The 14 free-energy barriers to a layer's decomposition on metals were 51% off, mostly too high, which misses, and is no better than guessing one value for all (rev-vdW-DF2 was 50% off, and misses). The worst was four times too high, in a perfect layer that left its fragments no free site, and 3 more layers gave no value. The 10 chances that a precursor reacts at a collision were 4.2 decades off, too high in 8, which misses, and is no better than guessing one value for all (rev-vdW-DF2 was 4.0 decades off, too high in 8, and misses). About half of those references are our estimates from the dose that saturates a face, whereas the calculation is for its best site. The 12 chances that H₂ or CH₄ reacts at a collision with a metal were 1.6 decades off, too high in 12, which passes (rev-vdW-DF2 was 1.0 decades off, too high in 10, and passes). The 43 full layers' densities were 27% off, which misses. On metals the outcome was right for 42 of 43 molecules that react on heating, and 18 of 27 that leave whole, which misses. Another 5 of its slowest cases hadn't ended. No rate was checked for a precursor of Mo, Ru or Hf, on a native oxide, or for any precursor on a layer.", "Of 30 random early layers that were searched again, twice as hard and from another seed, 28 (nine on conductors) were compared in r²SCAN+rVV10, as the other two had since been given another form. The full layer's count changed in 10 (36%), by one molecule in seven and by two in three, so its density is rough. At the same coverage the mean energy of adding moved by 0.05 eV on average (4% of its mean size), either way. The first molecule's moved by over 0.1 eV in five, and by 0.69 eV (32%) at most.", "Every molecule takes one form, that of the first on the clean face, and counts only if it lies about as close to the face as that. Later reactions, such as further bonds to the face or cross-links, are left out, as are the barriers to adding each molecule. The cell holds a whole number of molecules, so the density comes in steps of 0.63 per nm². A real layer has disorder and gaps that so small a cell can't show.", "Energies are electronic ones, extrapolated to no smearing, with no zero-point, thermal or entropy terms and no spin–orbit coupling. They hold for this slab and coverage, and the slab's size wasn't varied for this case.", "These are calculated steps on ideal slabs, and no forecast of whether or where a film grows, even where the methods agree. A rule that we built on such steps called 22 of 50 published cases of selective deposition rightly (44%), where always saying “no selectivity” gets 25."], "coverages": {"about": "An energy of adding is the equation's, for each molecule that was added since the row before, and is negative where that is favourable. Heights are those of each molecule's top atom above the clean face's four highest heavy atoms. The hidden share and the widest opening (a circle's diameter) are of the molecules' van der Waals spheres, seen from straight above. The spacing is the mean distance to the nearest molecule's foot. Charges are Bader's, for each molecule's largest fragment. All but the energies are r²SCAN+rVV10's.", "in_order": [{"molecules": 0, "per_nm2": 0.0, "dipole_e_Å": 0.04, "work_function_eV": 5.14}, {"molecules": 1, "per_nm2": 0.6, "energy_of_adding_eV": {"r²SCAN+rVV10": -2.64, "rev-vdW-DF2": -2.26, "optB88-vdW": -2.05, "RPBE": -0.25}, "bonds_to_the_face": {"N–Ru": {"for_each_molecule": 1.0, "mean_Å": 2.11}, "C–Ru": {"for_each_molecule": 5.0, "mean_Å": 2.27}}, "heights_Å": [2.8], "spacing_Å": 13.5, "hidden_share": 0.26, "widest_opening_Å": 7.9, "charge_e": -0.71, "dipole_e_Å": 0.45, "work_function_eV": 4.66}, {"molecules": 2, "per_nm2": 1.3, "bonds_to_the_face": {"N–Ru": {"for_each_molecule": 1.0, "mean_Å": 2.12}, "C–Ru": {"for_each_molecule": 5.0, "mean_Å": 2.28}}, "heights_Å": [2.8, 2.9], "spacing_Å": 6.5, "hidden_share": 0.51, "widest_opening_Å": 6.0, "charge_e": -0.76, "dipole_e_Å": 0.71, "work_function_eV": 4.34}, {"molecules": 3, "per_nm2": 1.9, "bonds_to_the_face": {"N–Ru": {"for_each_molecule": 1.0, "mean_Å": 2.13}, "C–Ru": {"for_each_molecule": 5.0, "mean_Å": 2.27}}, "heights_Å": [2.8, 2.8, 2.9], "spacing_Å": 6.9, "hidden_share": 0.76, "widest_opening_Å": 4.0, "charge_e": -0.81, "dipole_e_Å": 0.87, "work_function_eV": 4.13}, {"molecules": 4, "per_nm2": 2.5, "is": "the full layer", "bonds_to_the_face": {"N–Ru": {"for_each_molecule": 1.2, "mean_Å": 2.14}, "C–Ru": {"for_each_molecule": 4.2, "mean_Å": 2.29}}, "heights_Å": [2.9, 2.9, 2.9, 6.5], "spacing_Å": 5.2, "hidden_share": 0.88, "widest_opening_Å": 2.0, "charge_e": -0.72, "dipole_e_Å": 0.82, "work_function_eV": 4.18}, {"molecules": 5, "per_nm2": 3.2, "is": "one more than the full layer", "bonds_to_the_face": {"N–Ru": {"for_each_molecule": 1.4, "mean_Å": 2.16}, "C–Ru": {"for_each_molecule": 3.0, "mean_Å": 2.23}}, "heights_Å": [2.8, 2.9, 3.0, 6.2, 6.7], "spacing_Å": 4.3, "hidden_share": 0.94, "widest_opening_Å": 1.4, "charge_e": -0.66, "dipole_e_Å": 0.81, "work_function_eV": 4.18}]}, "full_layer": {"criterion": "By our own criterion the layer is full once further molecules would each gain over 2.0 eV less than the first, on average. That is, roughly and within bounds of our own, how much more weakly a molecule could bind and still be taken up and stay at 200 °C.", "molecules": 4, "per_nm2": 2.5, "count_by_each_method_among_the_listed_coverages": {"r²SCAN+rVV10": 4, "rev-vdW-DF2": 5, "optB88-vdW": 5}}, "values": [{"quantity": "the energy of adding the first molecule", "eV": {"r²SCAN+rVV10": -2.64, "rev-vdW-DF2": -2.26, "optB88-vdW": -2.05, "RPBE": -0.25}, "agreement": "The slab's 3 methods with dispersion agree on the sign, and span 0.59 eV, or 22% of r²SCAN+rVV10's value. RPBE, without dispersion, has the same sign as r²SCAN+rVV10."}, {"quantity": "the mean energy of adding a molecule, up to the full layer", "eV": {"r²SCAN+rVV10": -2.17, "rev-vdW-DF2": -1.83, "optB88-vdW": -1.71, "RPBE": 0.12}, "agreement": "The slab's 3 methods with dispersion agree on the sign, and span 0.46 eV, or 21% of r²SCAN+rVV10's value. RPBE, without dispersion, has the opposite sign to r²SCAN+rVV10."}], "notes": ["On a 3×3 mesh of k-points, r²SCAN+rVV10 moves the first molecule's energy by +0.03 eV (1%).", "On a 3×3 mesh of k-points, r²SCAN+rVV10 moves the full layer's mean energy by +0.03 eV (1%)."], "structure": {"about": "The full layer as r²SCAN+rVV10 relaxed it, in Å, without the hydrogens on carbon. The vacuum lies along +z.", "cell_in_the_plane": [[13.49, 0.0], [-6.74, 11.68]], "molecules": ["N 7.02 5.49 14.46; C 8.17 4.75 14.42; C 8.15 3.30 14.46; C 9.39 2.57 14.40; C 10.66 3.25 14.42; F 11.66 2.68 15.18; C 10.66 4.70 14.34; C 9.43 5.45 14.42; H 6.27 4.89 14.80", "N -0.11 12.35 14.48; C -1.25 11.61 14.44; C -1.21 10.16 14.50; C -2.42 9.42 14.37; C -3.71 10.09 14.40; F -4.64 9.47 15.22; C -3.74 11.53 14.39; C -2.52 12.29 14.43; H 0.68 11.76 14.75", "N 2.58 3.22 14.49; C 2.49 4.58 14.44; C 1.23 5.27 14.49; C 1.20 6.70 14.36; C 2.43 7.48 14.40; F 2.34 8.61 15.19; C 3.68 6.78 14.43; C 3.72 5.34 14.45; H 1.68 2.82 14.74", "N 6.28 8.96 14.06; C 5.65 9.38 15.25; C 5.80 8.60 16.41; C 5.17 8.95 17.59; C 4.38 10.09 17.62; F 3.76 10.43 18.76; C 4.22 10.89 16.50; C 4.87 10.54 15.33; H 7.06 8.38 14.36"], "atoms_of_the_face_that_they_are_bonded_to": "Ru 6.76 0.77 12.35; Ru 4.05 0.79 12.31; Ru 10.83 3.09 12.35; Ru 8.08 3.11 12.33; Ru 2.68 3.09 12.35; Ru 9.46 5.50 12.30; Ru 6.76 5.47 12.35; Ru 4.05 5.43 12.34; Ru 1.27 5.45 12.36; Ru 5.44 7.87 12.35; Ru 2.69 7.80 12.34; Ru 6.73 10.10 12.34; Ru -1.32 10.05 12.36; Ru -4.06 10.11 12.33"}, "run_times": ["search for a layer's packing with the learned potential PET-MAD and D3(BJ), 9 runs (113 to 217 atoms): 394 to 951 s each on 32 vCPUs (Intel Xeon).", "r²SCAN+rVV10 relaxation, with the learned potential PET-MAD choosing the steps, 3 runs (100 to 139 atoms): 107 to 494 s each on 16 vCPUs (AMD EPYC, Intel Xeon).", "r²SCAN+rVV10 single point, with a search for lower electronic states, 12 runs (100 to 217 atoms): 1,503 to 3,997 s each on 16 vCPUs (AMD EPYC, Intel Xeon).", "anneals by molecular dynamics, and relaxations with a learned potential, and not DFT, 9 runs (113 to 217 atoms): 120 to 154 s each on one shared H100.", "r²SCAN+rVV10 start of a relaxation, with the learned potential PET-MAD choosing the steps, 45 runs (113 to 217 atoms): 210 to 1,376 s each on 16 vCPUs (AMD EPYC, Intel Xeon).", "r²SCAN+rVV10 relaxation of a molecule in the DFT code, with the learned potential PET-MAD choosing the steps, 2 runs (2 to 14 atoms): 24 to 92 s each on 8 vCPUs (AMD EPYC, Intel Xeon).", "r²SCAN+rVV10 single point of a molecule in the DFT code, with a search for lower electronic states, 2 runs (2 to 14 atoms): 29 to 164 s each on 8 vCPUs (AMD EPYC, Intel Xeon).", "search for a layer's weakest molecule with the learned potential PET-MAD and D3(BJ) (152 atoms): 92 s on 16 vCPUs (AMD EPYC).", "rev-vdW-DF2 single point, with a search for lower electronic states, 7 runs (100 to 165 atoms): 815 to 3,272 s each on 16 vCPUs (AMD EPYC, Intel Xeon).", "optB88-vdW single point, with a search for lower electronic states, 7 runs (100 to 165 atoms): 727 to 2,903 s each on 16 vCPUs (AMD EPYC, Intel Xeon).", "RPBE single point, with a search for lower electronic states, 7 runs (100 to 165 atoms): 798 to 3,001 s each on 16 vCPUs (AMD EPYC, Intel Xeon).", "rev-vdW-DF2 single point of a molecule in the DFT code, with a search for lower electronic states, 2 runs (2 to 14 atoms): 18 to 87 s each on 8 vCPUs (AMD EPYC, Intel Xeon).", "optB88-vdW single point of a molecule in the DFT code, with a search for lower electronic states, 2 runs (2 to 14 atoms): 18 to 72 s each on 8 vCPUs (AMD EPYC, Intel Xeon).", "RPBE single point of a molecule in the DFT code, with a search for lower electronic states, 2 runs (2 to 14 atoms): 11 to 44 s each on 8 vCPUs (AMD EPYC, Intel Xeon).", "r²SCAN+rVV10 single point, with a search for lower electronic states, 3 runs (100 to 152 atoms): 1,286 to 3,052 s each on 32 vCPUs (AMD EPYC, Intel Xeon)."]}